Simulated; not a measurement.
{"film": "amorphous InGaZnO₄", "defect": "one H in an oxygen vacancy", "series": "Single H atoms in oxygen vacancies in amorphous InGaZnO₄, from site to site", "method": "Plane-wave PAW DFT in our DFT code, at the one k-point (¼, ¼, ¼) and at the film's own fixed lattice. r²SCAN found the structures, with the middle of a smooth cutoff at 330 eV in the searches and then at 540 eV. HSE06, DD-PBE0 and HISS are single points at those structures, at 510 eV. DD-PBE0 has 1/ε∞ = 0.276 of exact exchange, by the film's calculated ε∞, and HISS is a double range-separated hybrid. An even number of electrons was relaxed without spin, and then tested for a lower magnetic state in r²SCAN, but in the hybrids only at saddles with a narrow gap. \"HSE06, relaxed\" is no single point, but has each structure converged again in HSE06. At each charge DFT relaxed starting structures about the site, and for a full shell that stayed there a learned potential proposed more. The lowest form at the site was taken, which needn't be the lowest in the cell. Where hops were searched, it then settled, step by step, into any lower minimum that it reaches with its electrons kept, either over less than 0.2 eV or, if that minimum is no hop away, by a way no higher than its lowest hop. Values are for the settled form unless they say otherwise. Only forms with the H on metal were searched, and a hydroxyl beside trapped electrons may lie lower. Further electrons count as the defect's if a metal within 4.2 Å of the H has a good share of them, so their trap may be a new bond beside it. Some starts at −1 moved metals or an O by 1 to 3 Å to make room for one, and how fast such a form arises is unknown. The learned potential followed up only the first round of those starts, and only where that gave a new or lower form. A formation energy has the Fermi level at the conduction edge, counts O from ½O₂ and H from ½H₂ at rest, and has Kumagai and Oba's correction for a charge's images. A level (q/q′) is the Fermi level at which those charges tie. Levels are counted from the same method's conduction edge in the perfect cell, with its atoms at rest, so a negative one is in the gap and a positive one in the band. That edge is at Γ, from a 2×2×2 mesh. Electrons that spread over more than a quarter of the atoms are the band's, and give no value. Atoms' shares and charges, lengths and harmonic wavenumbers are r²SCAN's. A free energy adds the ideal gas and three modes for each atom that comes or goes, and no other change in the film's vibrations or edges. To see whether the glass itself had relaxed, each full shell's form was undone, with any missing O put back in the best of up to 25 holes. A form one hop away wasn't, and may include such a gain. It's the end of one of the lowest few hops, and others may end lower. In, Ga and Zn count as bonded to O within 2.65, 2.35 and 2.5 Å, and to H within 2.45, 2.2 and 2.25. A bond to O is broken or made if it passes that by 0.15 Å on both sides. Coordinates are in Å from the O, the vacant site, the H or the middle of two H.", "film's_making": "The film is modelled by 8 cubic, periodic and stoichiometric cells of 168 atoms, with no surface and no hydrogen of their own. A learned potential cooled each from a melt, at 10 K/ps from 1,900 to 700 K, at no pressure. r²SCAN relaxed the cells to zero pressure, though a cube keeps a shear stress of about 1 GPa, and aged them: it put a vacancy (neutral, and +2) or a proton at each O, or a hydride beside each metal atom, relaxed, undid that and relaxed again, and kept any form that was over 0.04 eV lower with no O–O or metal–metal bond. A wider search can still find lower ones. A sputtered or ALD film isn't made so, and its structure may differ.", "known_errors": "At 34 sites r²SCAN's search was repeated with twice the effort and another seed. Of their 60 forms, 49 kept their energy within 0.05 eV. Seven came out lower, by up to 0.4 eV (about 30% of r²SCAN's gap), and four higher, by up to 0.75. Forms in five compositions were relaxed again in cells eight times as large, in r²SCAN at the lower cutoff and with no new search. Some bare vacancies then gave their electrons to the band, and fell by 0.4 to 1.5 eV (30% of r²SCAN's gap or more), so the small cell can hold forms that a film wouldn't. They were all three neutral ones whose filled level lay within 0.3 eV of the conduction edge, three of 13 from there to 0.7, and seven of nine at +1 within 0.6, but none of 13 deeper forms. With electrons kept at the defect, 39 levels moved by 0.05 eV (root mean square; 4% of that gap), and 81 formation energies by 0.06, but 20 others, in which more than five atoms move over 0.5 Å, by 0.18 (15%). At the same structures, 16 r²SCAN levels differed in VASP by 0.04 eV, and 40 formation energies by 0.07 (root mean squares; 3 and 5% of the gap). From each method's conduction edge, 29 levels lay on average 0.57 eV higher in r²SCAN than in the RPA with G₀W₀'s edge, and 0.40 higher in HSE06 (19 and 14% of G₀W₀'s gap). DD-PBE0's and HISS's differed from the RPA's by 2 and 5% of it (root mean squares), though their gaps are 17% wider. Those tests were made before starts that rearrange the film were added at −1. With about twice the starts, that form's energy then stayed within 0.05 eV at 11 of 16 sites, fell at two, by up to 0.7 eV (about half of r²SCAN's gap), and rose at three, by up to 0.5. In cells eight times as large, 20 forms with two electrons trapped beside one H were relaxed again too. Five of the nine whose filled level lay over r²SCAN's conduction edge or within 0.3 eV of it gave them to the band, but none of 11 deeper ones. With their electrons kept, their levels moved by 0.05 eV (root mean square; 3% of r²SCAN's gap). ", "lab_check": "We found no measured thermodynamic level or formation energy of this defect in an amorphous film, so those and their trends with composition are unchecked. In crystalline ZnO, r²SCAN makes H on an O site a shallow donor, as is observed. Five of hydrogen's harmonic wavenumbers in crystalline ZnO and In₂O₃ were 5.3% from measured ones in r²SCAN (root mean square, with the stretches' anharmonicity taken out), which just misses our bar of 5%. This defect's two were 8% low and 5% high. HSE06's gap of amorphous InGaZnO₄ is 21% under measured ones, and DD-PBE0's and HISS's are 8 to 9% over.", "cell": {"atoms": "In24 Ga24 Zn24 O96", "side_Å": 12.93, "film's_density_g/cm³": 5.84}, "site": "cell 2, site 83 (InGaZn2), an O that was chosen at random, apart from its cell's others", "that_O_in_the_perfect_film": {"its_metals_(and_how_many_O_each_has)": "Ga at 1.86 Å (4 O), In at 2.17 Å (6 O), Zn at 2.18 Å (5 O), Zn at 2.19 Å (4 O)", "Bader_charge_e": -1.3, "electron's_potential_energy_over_the_mean_at_O_eV": -0.04, "atoms_within_3.5_Å_xyz": "O 0.00 0.00 0.00; Ga -0.25 1.05 1.52; In 0.98 -1.88 0.48; Zn -1.41 1.30 -1.03; Zn 1.53 0.45 -1.50; O -1.08 2.48 0.68; O 2.71 -0.92 -0.40; O 1.78 2.18 -0.85; O -0.57 -2.15 1.95; O -2.67 -0.08 -1.38; O 1.38 1.41 2.32; O -0.41 1.35 -2.90; O -0.05 -3.08 -1.08; O 2.14 -1.34 2.28; O -1.15 0.88 3.12"}, "cell's_gap_eV": {"r²SCAN": 1.43, "HSE06": 2.58, "DD-PBE0": 3.53, "HISS": 3.49, "HSE06, relaxed": 2.64}, "calculated_static_permittivity_in_the_correction": 13.1, "charges": [{"charge": "+1", "starting_structures": "28", "hydrogen_is": "H on metal", "hydrogen": [{"nearest_O_Å": 2.624, "its_metals": "Ga at 1.57 Å (3 O)", "Bader_charge_e": -0.41}], "from_the_chosen_site_Å": 0.72, "film's_change": {"furthest_move": "O by 1.52 Å", "move_over_0.5_Å": "6 O, 2 Zn, 1 In and 1 Ga", "bonds_broken": "2 In–O, 1 Ga–O and 3 Zn–O", "bonds_made": "1 In–O, 1 Ga–O and 5 Zn–O"}, "atoms_within_3.5_Å_xyz": "H 0.00 0.00 0.00; Ga 0.11 1.10 1.11; In 1.60 -1.92 0.09; O 0.04 -2.15 1.51; O -0.60 2.68 0.38; O -2.23 -0.08 -1.65; Zn -1.94 1.81 -0.89; O 1.78 1.37 1.83; O 2.80 -0.53 -0.77; O -0.83 0.91 2.69; Zn 2.13 0.80 -2.40; Ga -3.26 -0.72 -0.03; O -2.32 -2.39 -0.35; O 2.12 2.34 -1.25; O 0.54 -3.01 -1.50; In -1.49 -2.19 -2.28", "H's_wavenumbers_cm⁻¹": [1831, 712, 603], "formation_energy_eV": {"r²SCAN": 2.67, "HSE06": 2.78, "DD-PBE0": 3.21, "HISS": 3.44, "HSE06, relaxed": 2.83}, "of_which_the_images'_correction_in_r²SCAN_eV": 0.04, "to_add_for_a_free_energy_eV": {"note": "Those two gases can't be in equilibrium together. In H₂, water sets a far lower potential for O, which wasn't calculated."}}, {"charge": "0", "starting_structures": "11, of which 5 gave electrons to the conduction band", "hydrogen_is": "H on metal", "hydrogen": [{"nearest_O_Å": 2.596, "its_metals": "Zn at 1.78 Å (3 O), In at 1.92 Å (5 O)", "Bader_charge_e": -0.47}], "trapped_electrons": {"of_the_highest_filled_level": "Ga with 3 O has 34% (and gains 0.50 e)"}, "from_the_chosen_site_Å": 0.86, "film's_change": {"furthest_move": "Zn by 0.56 Å", "move_over_0.5_Å": "1 Zn", "bonds_made": "1 Zn–O"}, "trapped_electrons'_Kohn–Sham_level_eV": {"r²SCAN": 0.19, "HSE06": -0.24, "DD-PBE0": -1.08, "HISS": -0.74, "HSE06, relaxed": -0.39}, "formation_energy_eV": {"r²SCAN": 4.6, "HSE06": 4.5, "DD-PBE0": 4.54, "HISS": 4.81, "HSE06, relaxed": 4.49}}, {"charge": "−1", "starting_structures": "116, of which 55 gave electrons to the conduction band, 4 went to another place or bonding and 6 trapped their charge elsewhere in the film", "hydrogen_is": "H on metal", "hydrogen": [{"nearest_O_Å": 2.616, "its_metals": "Ga at 1.73 Å (4 O), In at 1.97 Å (5 O)", "Bader_charge_e": -0.46}], "trapped_electrons": {"of_the_highest_filled_level": "In with 3 O has 24% (and gains 0.81 e), Zn with 3 O has 14% (and gains 0.31 e)", "closest_of_those_metals": "In–Zn at 2.66 Å, against 3.29 in the perfect film"}, "from_the_chosen_site_Å": 0.41, "film's_change": {"furthest_move": "O by 2.31 Å", "move_over_0.5_Å": "2 O and 2 Zn", "bonds_broken": "3 In–O and 2 Zn–O", "bonds_made": "1 In–O, 2 Ga–O and 1 Zn–O"}, "atoms_within_3.5_Å_xyz": "H 0.00 0.00 0.00; Ga -0.77 1.03 1.15; In 0.97 -1.71 0.12; O -2.52 0.48 0.50; O 1.04 1.51 1.88; O -0.61 -2.06 1.59; O 2.64 -0.83 -0.78; O -1.23 2.74 0.45; O 1.51 2.36 -1.27; O 2.14 -1.19 1.92; Zn -2.55 1.75 -0.95; Zn 1.42 1.12 -2.71; O -0.13 -2.96 -1.44; O -1.36 0.93 2.93", "H's_wavenumbers_cm⁻¹": [1381, 867, 770], "trapped_electrons'_Kohn–Sham_level_eV": {"r²SCAN": -0.28, "HSE06": -0.89, "DD-PBE0": -1.74, "HISS": -1.38, "HSE06, relaxed": -0.98}, "formation_energy_eV": {"r²SCAN": 4.66, "HSE06": 4.41, "DD-PBE0": 4.06, "HISS": 4.48, "HSE06, relaxed": 4.36}, "of_which_the_images'_correction_in_r²SCAN_eV": 0.07, "to_add_for_a_free_energy_eV": {"for its H, against 0.05 bar of H₂": {"100 °C": 0.3}, "note": "Those two gases can't be in equilibrium together. In H₂, water sets a far lower potential for O, which wasn't calculated."}}], "level_(+1/−1)_from_the_conduction_edge_eV": {"r²SCAN": 1.0, "HSE06": 0.81, "DD-PBE0": 0.42, "HISS": 0.52, "HSE06, relaxed": 0.77}, "stable_charge_at_the_conduction_edge,_before_any_hop": {"r²SCAN": "+1", "HSE06": "+1", "DD-PBE0": "+1", "HISS": "+1", "HSE06, relaxed": "+1"}, "those_methods_agree_on_it": true, "formation_energy_of_this_site's_vacancy_with_no_H,_before_any_settling_elsewhere,_by_charge_eV": {"+2": {"r²SCAN": 3.16, "HSE06": 3.56, "DD-PBE0": 4.44, "HISS": 4.77, "HSE06, relaxed": 3.6}, "0": {"r²SCAN": 3.59, "HSE06": 3.51, "DD-PBE0": 3.58, "HISS": 3.99, "HSE06, relaxed": 3.51}}, "energy_of_filling_it_from_H₂,_for_each_H,_with_electrons_at_the_conduction_edge_eV": {"from charge 0 to +1": {"r²SCAN": -0.92, "HSE06": -0.73, "DD-PBE0": -0.36, "HISS": -0.55, "HSE06, relaxed": -0.68}, "from charge +2 to +1": {"r²SCAN": -0.49, "HSE06": -0.78, "DD-PBE0": -1.23, "HISS": -1.33, "HSE06, relaxed": -0.78}}, "notes": ["At charge +1, the film doesn't go back once the defect is undone, but in r²SCAN stays 0.10 eV over where it began.", "At charge 0, in r²SCAN, HSE06 and relaxed HSE06, the highest filled level lies over the conduction edge or within 0.6 eV of it, so in a larger cell the band may take its electrons.", "At charge −1, in r²SCAN, the highest filled level lies over the conduction edge or within 0.3 eV of it, so in a larger cell the band may take its electrons.", "At charge −1, a start in which the vacancy or its H went to another place or bonding lay 0.1 eV lower in the search."], "note_on_the_runs": "A run of rough relaxations has up to four, with the time of all and the steps of the longest.", "run_times": ["rough r²SCAN relaxations of a search, in our DFT code, 74 runs (168 atoms): 65 to 5,492 s each on 4 vCPUs (AMD EPYC, AMD EPYC 9755, Intel Xeon).", "relaxations with a learned potential, and not DFT, 2 runs (168 atoms): 6 to 8 s each on one shared H100.", "rough r²SCAN relaxations of a search, in our DFT code, 9 runs (168 atoms): 43 to 631 s each on 8 vCPUs (AMD EPYC).", "r²SCAN relaxation and single point, in our DFT code, 7 runs (168 atoms): 148 to 699 s each on 8 vCPUs (AMD EPYC, AMD EPYC 9755, Intel Xeon).", "single points in HSE06, DD-PBE0, HISS, with the search for lower states, in our DFT code, 4 runs (168 atoms): 42 to 102 s each on one H100.", "HSE06 relaxation and single point, in our DFT code, 3 runs (168 atoms): 30 to 51 s each on one H100.", "single points in HSE06, DD-PBE0, HISS, with the search for lower states, in our DFT code (168 atoms): 40 s on one H200.", "HSE06 relaxation and single point, in our DFT code, 2 runs (168 atoms): 22 to 28 s each on one H200.", "r²SCAN force constants by finite differences, in our DFT code, 3 runs (168 atoms): 212 to 364 s each on 8 vCPUs (AMD EPYC, AMD EPYC 9755).", "the molecule O₂ in each method, in our DFT code (2 atoms): 231 s on 8 vCPUs (AMD EPYC).", "the molecule H₂ in each method, in our DFT code (2 atoms): 114 s on 8 vCPUs (AMD EPYC).", "single points in r²SCAN, HSE06, DD-PBE0, HISS, with the search for lower states, in our DFT code (168 atoms): 114 s on one H200.", "single points in HSE06, with the search for lower states, in our DFT code (168 atoms): 34 s on one H200."]}